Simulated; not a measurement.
{"formula": "ZnAuF5", "space_group": "P-1", "property": "electric field gradients and quadrupole couplings", "method": {"name": "r²SCAN", "program": "dft", "known_error": "These runs use's own PAW data, which differ from the ground state's."}, "notes": ["The gradients are for atoms at rest. Vzz is the tensor's principal value of largest size. A coupling is the size of eQVzz/h, for the isotope's tabulated quadrupole moment Q (Stone, IAEA, INDC(NDS)-0833, 2021). A site's number counts its element's sites in the structure's order.", "Spin–orbit coupling is left out, which can move the gradients at and beside Au. In our tests it moved some heavy elements' by next to nothing, and Bi's in Bi₂Se₃ by over half.", "The remaining notes are on the crystal's structure and ground state.", "In our tests on compounds of Rh, Ir, Pd, Pt or Au with oxygen or a halogen, the gap in r²SCAN was typically 30 to 50% narrower than HSE06's, which may itself be too wide."], "values": {"sites": {"Zn": {"Vzz_1e21_V_per_m2": -7.87, "asymmetry": 0.21, "isotope": "67Zn", "quadrupole_coupling_size_MHz": 23.2, "highest_NQR_line_MHz": 6.9}, "Au": {"Vzz_1e21_V_per_m2": -21.9, "asymmetry": 0.14, "Vzz_axis": "at 87° to its shortest bond (to F)", "isotope": "197Au", "quadrupole_coupling_size_MHz": 289, "highest_NQR_line_MHz": 145}, "F1": {"Vzz_1e21_V_per_m2": 14.1, "asymmetry": 0.11}, "F2": {"Vzz_1e21_V_per_m2": 23.8, "asymmetry": 0.17}, "F3": {"Vzz_1e21_V_per_m2": 22.0, "asymmetry": 0.22}}}, "structure": {"cell": {"a": 3.826, "b": 4.987, "c": 5.479, "alpha": 91.11, "beta": 98.07, "gamma": 109.31}, "sites": [["Zn", "1a", 0, 0, 0], ["Au", "1g", 0, 0.5, 0.5], ["F", "1d", 0.5, 0, 0], ["F", "2i", 0.1414, 0.3699, 0.8165], ["F", "2i", 0.1875, 0.2345, 0.3429]], "relaxed_in": "r²SCAN", "starting_structure": "a calculated one, made by putting other elements into a structure from the Materials Project or the Crystallography Open Database and relaxing it with the learned potential PET-OMat"}, "ground_state": {"method": "r²SCAN", "program": "dft", "energy_above_hull_meV_per_atom": 11, "magnetic_order": "none"}, "notes_on_the_results": {"notes": ["By Löwdin's projections in the DFT code, Au's d orbitals hold 8.82 electrons, and dxy + dx²−y² − (dxz + dyz)/2 − dz² is −0.91, with z along the axis of Vzz. These counts move charge from anions to cations, so they compare only between sites with like neighbours, and to about 0.03 electron. A positive imbalance makes Vzz more positive, but uneven p orbitals, which aren't counted, often outweigh it.", "The gradient at Au is less sure than the known error says. Those of linear gold(I) were 11 to 38% too small, and those of square-planar gold(III) up to 1.9 mm/s off, most of all where the measured one is near zero."]}, "run_times": {"this_property": ["r²SCAN single point with electric field gradients (7 atoms, 420 k-points): 14 s on 4 vCPUs (Intel Xeon).", "r²SCAN single point (7 atoms, 420 k-points): 22 s on 4 vCPUs (AMD EPYC).", "Together these used 2.4 vCPU-minutes."]}}